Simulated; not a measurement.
{"formula": "Pb5Zr4TiO15", "space_group": "Cm", "property": "point defect", "of": {"defect": "O vacancy", "site": ["O", "4b", 0.1637, 0.2364, 0.1196]}, "method": {"name": "DD-RSH-CAM supercell at one k-point, with the atoms held where r²SCAN left them after a search in PBEsol, and corrected for its size", "program": "VASP 6.6.1, with our DFT code for the band gap and the permittivities, and pydefect 0.10.1 for the correction", "known_error": "Seven anion vacancies' levels were 0.2 eV from measured ones on average."}, "notes": ["The exact exchange is cut off at 7.5 Å, the radius of a sphere of the supercell's volume, but the nearest images lie only 9.3 Å apart. A bond's or an ion's electrons spread over an Å or two, so they partly exchange with their own copies, which lowers the valence band, and can put a level in DD-RSH-CAM too high in the gap by perhaps 0.2 eV.", "The remaining notes are on the crystal's structure and ground state.", "In a wide-gap oxide of Ti, V, Nb, Ta, Mo or W, the gap in r²SCAN is typically 0 to 15% below the measured edge of absorption, by our tests.", "With spin–orbit coupling a gap in r²SCAN is usually too narrow, so it needn't be nearer the real one than the gap without."], "caution": "Some of these results are doubtful; see the notes after them.", "structure": {"cell": {"a": 5.959, "b": 5.865, "c": 20.567, "beta": 90.74}, "sites": [["Pb", "2a", 0, 0, 0], ["Pb", "2a", 0.0004, 0, 0.204], ["Pb", "2a", -0.0019, 0, 0.7963], ["Pb", "2a", -0.0017, 0, 0.408], ["Pb", "2a", 0.9945, 0, 0.5936], ["Zr", "2a", 0.4425, 0, 0.704], ["Zr", "2a", 0.4457, 0, 0.315], ["Zr", "2a", 0.4443, 0, 0.9077], ["Zr", "2a", 0.4455, 0, 0.1115], ["Ti", "2a", 0.468, 0, 0.5099], ["O", "2a", 0.3956, 0, 0.6049], ["O", "2a", 0.4003, 0, 0.0126], ["O", "2a", 0.4, 0, 0.421], ["O", "2a", 0.3993, 0, 0.8088], ["O", "2a", 0.402, 0, 0.2165], ["O", "4b", 0.1554, 0.2525, 0.5147], ["O", "4b", 0.1613, 0.2368, 0.7122], ["O", "4b", 0.1637, 0.2364, 0.1196], ["O", "4b", 0.1655, 0.2375, 0.3231], ["O", "4b", 0.1624, 0.2363, 0.9157]], "relaxed_in": "r²SCAN", "starting_structure": "a calculated one from the Materials Project"}, "values": {"stable_charges": null, "transition_levels": null}, "ground_state": {"method": "r²SCAN", "program": "our DFT code", "energy_above_hull_meV_per_atom": 34, "magnetic_order": "none"}, "notes_on_the_results": {"notes": ["Charges from +2 to 0 were calculated, in a supercell of 125 atoms whose images lie 9.3 Å apart. There, at one mean-value k-point, away from Γ, VASP relaxed eight defect structures with PBEsol, and then, with r²SCAN, the best at each charge that the defect held. A relaxation stops, often at its first step in the second functional, once it is predicted to gain under 4 meV more in the first or 8 meV in the second, and that gain is counted. One that runs out of steps may have up to 50 meV left. The size correction (after Kumagai and Oba) uses a static permittivity of 22 to 62 by axis. Of three sites it is on the one that is lowest at a charge of +2, by 0.02 and 0.03 eV in PBEsol. Its other charges were started only there, and on another site its levels may differ. Of the ten sites that O has, only three were calculated.", "VASP then ran DD-RSH-CAM on three of the defect's structures and on the perfect cell, with the atoms held. Those are the states that were stable in r²SCAN or might become so, and the hybrid hasn't tested any other charge. The valence-band top is the perfect cell's highest level, moved by r²SCAN's step from its k-point to the true top, and the gap of 4.5 eV is DD-RSH-CAM's by our DFT code. These values leave out spin–orbit coupling, which narrows the ground state's gap by 0.20 eV. DD-RSH-CAM's share of exact exchange falls from 100% at short range to 18% at long range, which is the inverse of the crystal's electronic permittivity, and is half way between at 0.4 Å. Where a band edge is made of d levels whose shell isn't full, DD-RSH-CAM's gap can be far too wide: by 1 to 3 eV in the monoxides from MnO to NiO (Liu et al., 2020, J. Phys.: Condens. Matter 32, 015502). In our tests it is 0.7 eV too wide in TiO₂, whose shell is empty, and in LiCoO₂, whose cobalt has no moment, it is 6.5 eV where HSE06 gives 4.2.", "Its levels in DD-RSH-CAM aren't settled, since the exact exchange reaches too far for a supercell of this shape.", "Counting from the valence-band top, the study from r²SCAN's energies, in HSE06's gap of 4.0 eV, has (+2/0) at 3.00 eV. That puts (+2/0) 0.99 eV below HSE06's conduction-band bottom.", "These further numbers aren't settled. By DD-RSH-CAM's own states, at +2, +1 and 0, (+2/0) lies 1.15 eV below the conduction-band bottom."]}, "run_times": {"this_property": ["Our DFT code, r²SCAN DFPT permittivity and Born charges with their ground state (25 atoms, 32 k-points, further k-points of its own for the field's response): 36 s on 16 vCPUs (AMD EPYC).", "Our DFT code, RPA@r²SCAN dielectric matrix at one q-point with its ground state (25 atoms, 4 k-points, 1,499 empty bands, 150 eV screening cutoff): 82 s on 16 vCPUs (AMD EPYC).", "Our DFT code, DD-RSH-CAM single point (25 atoms, 25 k-points): 2.9 min on 16 vCPUs (Intel Xeon).", "Our DFT code, DD-RSH-CAM's screened stand-in single point with band energies (25 atoms, 25 k-points, bands at 4 k-points): 3.8 min on 16 vCPUs (Intel Xeon).", "Our DFT code, r²SCAN single point (25 atoms, 32 k-points): 38 s on 4 vCPUs (Intel Xeon Platinum 8259CL).", "Our DFT code, HSE06 single point with band energies (25 atoms, 25 k-points, bands at 4 k-points): 3.2 min on 16 vCPUs (AMD EPYC).", "Our DFT code, r²SCAN single point with band energies (25 atoms, 50 k-points, bands at 4 k-points): 32 s on 4 vCPUs (Intel Xeon 6975P-C).", "Our DFT code, r²SCAN DFPT Γ-point phonons, permittivity and Born charges with their ground state (25 atoms, 32 k-points, further k-points of its own for the field's response): 6.8 min on 4 vCPUs (Intel Xeon 6975P-C).", "pydefect, finite-size charge corrections, 10 runs: 3 to 4 s each on 4 vCPUs (AMD EPYC), summing to 37 s.", "Its runs, timed or not, include those on the perfect crystal, and the semilocal search for the defect's structures."]}}